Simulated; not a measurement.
{"material": "amorphous Al₅₇Si₄₃ oxide", "family": "amorphous high-κ oxides", "design": {"base": "Al", "second": "Si", "second_percent": 43, "third": null, "third_percent": 0, "fourth": null, "fourth_percent": 0, "nitrogen": 0}, "nominal_atomic_percent": {"Al": 20.99, "O": 63.17, "Si": 15.84}, "method": "One cell of this glass, which learned potentials quenched from the melt and DFT then relaxed. One cell's values scatter about the glass's. Springs kept the hot anions from pairing. So fast a quench leaves more disorder than a real glass has, and the composition may really crystallise or unmix. VASP then calculated the cells in r²SCAN+rVV10 at one k-point, without spin. A cell counts as relaxed if no force is over 0.15 eV/Å. A learned potential proposes how the ions follow a strain or a field, and directions in which it slides are pinned. That can leave one cell's modulus a fifth too high. The moduli are Voigt's averages, an upper bound. Neighbours are counted within 1.32 times the cation's usual distance to its three nearest anions, and their means are over the cations. The mean bond length averages each kind of bond's median. The formation energy is from the elements' crystals and molecules, whose runs had their own cutoff and k-meshes, with no correction. The electrons' responses are plain r²SCAN's. The spectrum is of independent electrons on a finer mesh, with the empty bands raised by HSE06's shift. Tauc's line is fitted where α is 30,000 to 200,000 per cm, and no gap is given where it ends well below the cells' lowest transitions. The index is at 633 nm, from ε∞ in a finite field, with that spectrum's dispersion.", "check_against_measurements": {"summary": "Against measurements on dense films and bulk glasses of oxides and oxynitrides, this method's mean error, and its root-mean-square error in a change, were: density 1% low and 5% (45 cases); Young's modulus 18% low and 21% (29 cases); index 1% high and 3% (34 cases); dielectric constant κ 3% low and 37% (76 cases); Tauc gap 13% low and 23% (31 cases, and 1 with no value). Over amorphous materials of all sorts, they were 1% high and 2% for 50 bond lengths, and 1% high and 13% for 53 coordination numbers. No formation energy or thermal conductivity was compared.", "properties": {"density": {"bar": "met", "least_change_taken_as_resolved": "12%"}, "Young's modulus": {"bar": "missed, with an error in a change of 21% (23% among films), against a bar of 11% and 64% for predicting no change", "least_change_taken_as_resolved": "26%"}, "refractive index": {"bar": "missed, with an error in a change of 4.1% among films, against a bar of 3.5% and 19% for predicting no change", "least_change_taken_as_resolved": "7%"}, "dielectric constant κ": {"bar": "missed, with an error in a change of 37% (45% among films), against a bar of 15% and 90% for predicting no change", "least_change_taken_as_resolved": "57%"}, "Tauc gap": {"bar": "missed, with an error in a change of 23%, against a bar of 9% and 39% for predicting no change", "least_change_taken_as_resolved": "26%"}, "mean bond length": {"bar": "missed, with an error in a change of 2.7% among films, against a bar of 2% and 22% for predicting no change", "least_change_taken_as_resolved": "4%"}, "mean coordination number": {"bar": "missed, with an error in a change of 13% (15% among films), against a bar of 10% and 69% for predicting no change", "least_change_taken_as_resolved": "17%"}}}, "atoms_in_the_cell": {"Al": 20, "O": 62, "Si": 16}, "density_g_per_cm3": 2.681, "youngs_modulus_gpa": 87.665, "mean_coordination": 4.111, "mean_bond_length_angstrom": 1.714, "formation_energy_ev_per_atom": -3.063, "static_dielectric_constant": 5.97, "refractive_index": 1.575, "tauc_gap_ev": 6.247, "bulk_modulus_gpa": 47.198, "shear_modulus_gpa": 36.821, "electronic_dielectric_constant": 2.449, "hse06_gap_between_levels_at_gamma_ev": 5.824, "failures": [], "structure_from_the_learned_potential": {"cubic_cell_side_angstrom": 10.74, "positions_angstrom": {"Al": [[8.216, 9.183, 9.539], [5.622, 9.026, 3.452], [9.962, 1.886, 1.161], [3.225, 8.39, 7.13], [6.474, 8.805, 0.888], [8.193, 8.148, 4.774], [2.779, 3.727, 4.121], [7.384, 2.924, 2.186], [3.425, 4.25, 7.324], [6.491, 0.812, 8.384], [9.288, 9.673, 1.888], [3.216, 8.849, 1.468], [2.009, 1.849, 7.934], [0.231, 3.848, 3.542], [5.489, 3.996, 5.606], [6.962, 5.8, 2.047], [8.844, 0.491, 4.005], [4.083, 1.926, 9.653], [8.976, 10.359, 6.838], [6.008, 0.844, 2.798]], "O": [[5.727, 4.792, 1.332], [8.471, 5.515, 1.18], [3.655, 3.738, 2.693], [5.465, 0.929, 9.741], [8.117, 9.528, 0.564], [0.236, 6.007, 0.703], [2.431, 5.639, 7.532], [5.666, 2.326, 1.946], [10.607, 10.366, 7.591], [1.182, 9.538, 9.733], [9.77, 0.575, 2.365], [7.572, 1.502, 3.256], [0.396, 1.111, 0.157], [7.469, 4.218, 5.977], [6.471, 6.863, 7.059], [8.336, 6.426, 4.531], [5.608, 0.261, 6.972], [3.588, 2.697, 8.096], [1.786, 10.62, 4.031], [5.883, 10.056, 1.977], [1.562, 5.047, 3.956], [3.13, 9.64, 5.952], [4.02, 8.621, 8.628], [6.563, 8.454, 9.797], [4.067, 7.244, 6.128], [5.168, 4.646, 7.347], [9.44, 3.504, 7.592], [10.697, 5.692, 8.342], [3.809, 9.009, 3.259], [8.923, 8.79, 6.147], [1.883, 7.894, 4.475], [4.608, 8.307, 0.458], [5.601, 5.584, 4.801], [10.505, 3.643, 1.86], [5.607, 10.717, 4.299], [7.428, 4.913, 8.545], [1.336, 7.987, 7.688], [8.395, 2.553, 0.883], [8.477, 9.431, 3.499], [2.126, 7.535, 1.617], [10.25, 0.816, 5.023], [7.852, 0.517, 5.633], [3.941, 3.157, 0.115], [9.978, 3.999, 10.139], [5.785, 2.328, 5.189], [7.955, 10.492, 8.389], [1.362, 2.532, 4.032], [10.511, 8.631, 1.369], [7.411, 4.387, 3.262], [7.068, 2.372, 7.845], [10.73, 6.79, 3.152], [3.62, 3.858, 5.596], [6.527, 7.553, 2.194], [0.411, 6.32, 5.859], [9.651, 4.069, 4.57], [9.663, 8.374, 9.053], [1.092, 3.245, 8.356], [2.518, 0.963, 9.421], [2.602, 10.392, 0.984], [5.209, 6.333, 9.359], [6.298, 8.158, 4.838], [1.783, 1.374, 6.311]], "Si": [[0.242, 9.105, 8.505], [0.55, 7.285, 1.648], [2.659, 9.323, 4.468], [5.557, 6.929, 5.688], [0.998, 6.57, 4.383], [7.862, 3.682, 7.544], [8.257, 4.841, 4.627], [6.097, 5.726, 8.154], [1.089, 1.079, 4.918], [9.86, 4.837, 0.773], [4.657, 3.59, 1.462], [4.994, 7.925, 9.646], [10.529, 4.096, 8.631], [1.621, 0.133, 10.548], [6.195, 0.826, 5.62], [1.02, 6.36, 7.361]]}}, "structure_relaxed_by_dft": {"cubic_cell_side_angstrom": 10.705, "positions_angstrom": {"Al": [[8.193, 9.154, 9.509], [5.62, 8.989, 3.435], [9.914, 1.876, 1.137], [3.204, 8.357, 7.097], [6.45, 8.797, 0.881], [8.182, 8.127, 4.778], [2.765, 3.729, 4.114], [7.353, 2.921, 2.166], [3.396, 4.233, 7.327], [6.468, 0.8, 8.379], [9.264, 9.645, 1.886], [3.211, 8.814, 1.477], [2.022, 1.825, 7.897], [0.225, 3.824, 3.526], [5.453, 3.981, 5.598], [6.943, 5.795, 2.029], [8.811, 0.499, 3.999], [4.072, 1.908, 9.629], [8.962, 10.35, 6.827], [5.975, 0.856, 2.802]], "O": [[5.705, 4.796, 1.319], [8.438, 5.501, 1.143], [3.632, 3.757, 2.683], [5.445, 0.9, 9.74], [8.098, 9.5, 0.563], [0.242, 5.979, 0.679], [2.436, 5.651, 7.525], [5.634, 2.339, 1.951], [10.588, 10.368, 7.593], [1.203, 9.476, 9.709], [9.739, 0.583, 2.362], [7.544, 1.513, 3.251], [0.376, 1.086, 0.138], [7.434, 4.195, 5.96], [6.446, 6.846, 7.043], [8.323, 6.407, 4.543], [5.587, 0.239, 6.973], [3.603, 2.668, 8.071], [1.783, 10.586, 3.988], [5.864, 10.039, 1.972], [1.543, 5.032, 3.936], [3.111, 9.618, 5.934], [3.99, 8.587, 8.596], [6.542, 8.438, 9.754], [4.046, 7.228, 6.078], [5.145, 4.632, 7.333], [9.416, 3.467, 7.554], [10.65, 5.672, 8.316], [3.805, 8.962, 3.252], [8.916, 8.776, 6.145], [1.849, 7.879, 4.454], [4.596, 8.29, 0.461], [5.587, 5.558, 4.778], [10.451, 3.62, 1.849], [5.591, 10.668, 4.295], [7.417, 4.894, 8.527], [1.322, 7.973, 7.641], [8.344, 2.527, 0.851], [8.458, 9.402, 3.496], [2.133, 7.49, 1.611], [10.217, 0.817, 5.013], [7.826, 0.525, 5.626], [3.915, 3.153, 0.107], [9.972, 3.948, 10.097], [5.739, 2.316, 5.176], [7.946, 10.477, 8.377], [1.364, 2.523, 4.013], [10.491, 8.613, 1.354], [7.396, 4.383, 3.236], [7.029, 2.359, 7.83], [10.671, 6.763, 3.125], [3.589, 3.856, 5.596], [6.512, 7.541, 2.189], [0.396, 6.288, 5.839], [9.614, 4.031, 4.558], [9.633, 8.336, 9.019], [1.128, 3.254, 8.283], [2.509, 0.953, 9.394], [2.597, 10.361, 1.0], [5.196, 6.309, 9.35], [6.297, 8.13, 4.825], [1.804, 1.357, 6.276]], "Si": [[0.248, 9.076, 8.478], [0.553, 7.255, 1.629], [2.652, 9.291, 4.449], [5.542, 6.906, 5.663], [0.974, 6.549, 4.36], [7.837, 3.661, 7.521], [8.227, 4.821, 4.615], [6.081, 5.705, 8.14], [1.094, 1.075, 4.887], [9.828, 4.81, 0.752], [4.63, 3.599, 1.452], [4.972, 7.904, 9.614], [10.507, 4.07, 8.586], [1.616, 0.117, 10.518], [6.164, 0.819, 5.618], [1.011, 6.343, 7.337]]}}, "run_times": ["melt and quench on the learned potential PET-MAD-S 1.6, 3 runs (103 atoms): 3,483 to 9,399 s each on 4 vCPUs (AMD EPYC, Intel Xeon).", "r²SCAN+rVV10 relaxation in VASP, 6 runs (98 to 103 atoms): 184 to 324 s each on 16 vCPUs (AMD EPYC, Intel Xeon).", "r²SCAN response to a field in VASP, 4 runs (98 to 103 atoms): 672 to 930 s each on 16 vCPUs (AMD EPYC, Intel Xeon).", "r²SCAN+rVV10 force constants in VASP, 4 runs (98 to 103 atoms): 331 to 499 s each on 16 vCPUs (AMD EPYC, Intel Xeon).", "r²SCAN+rVV10 elastic constants in VASP, 6 runs (98 to 103 atoms): 525 to 809 s each on 16 vCPUs (AMD EPYC, Intel Xeon).", "HSE06 levels in VASP, 4 runs (98 to 103 atoms): 75 to 126 s each on 16 vCPUs (AMD EPYC, Intel Xeon).", "r²SCAN optical spectrum in VASP, 4 runs (98 to 103 atoms): 328 to 542 s each on 16 vCPUs (AMD EPYC, Intel Xeon).", "melt and quench on the learned potential PET-MAD-S 1.6 (with VASP's single points, to correct its pressure), 3 runs (98 to 103 atoms): 2,714 to 5,509 s each on 4 vCPUs (AMD EPYC, Intel Xeon)."]}